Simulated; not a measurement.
{"material": "NiZn on InAs(001)", "family": "metallic compounds on III–V and II–VI semiconductors", "design": {"semiconductor": "InAs", "face": "(001)", "contact": "NiZn"}, "name": "NiZn on InAs(001)", "semiconductor": "InAs", "semiconductor_face": "(001)", "contact": "NiZn", "contact_structure": "relaxed from COD 1538139", "contact_space_group": "P4/mmm", "spin": "none, so any magnetic order is left out", "terminating_element": null, "segregated_element": null, "method": "Periodic cells of alternating semiconductor and contact, each with two interfaces and its own orientation of the contact, which takes the strain. The learned potential PET-MAD chose each cell's endings and arrangement. Our DFT code then relaxed all but the semiconductor's middle in r²SCAN (PAW, 480 eV). A barrier joins r²SCAN's Fermi level to the bulk's HSE06 band edges through the electrostatic potential in that middle, with spin–orbit coupling in the valence edge. It and the interface energy are means of the cell's two interfaces. The interface energy is against the bulk semiconductor and the strained contact, whose strain energy is the learned potential's, at the chemical potentials given, which are in the middle of any range that is left free, and against the pure element for any added atoms. That with no reservoir has each cell at the potentials that favour it least, of those that the two crystals allow. A relaxation has settled once its forces are under 0.12 eV/Å and the next step promises under 0.03 eV, or once they are under 0.35 eV/Å and two steps have gained under 0.03 eV.", "check_against_measurements": {"summary": "This method failed its comparison with measurements on such contacts. Against 47 published barriers of cleanly laid contacts on III–V crystals, nearly all pure metals and two on an antimony-covered face, it was 0.30 eV off (root mean square), and 0.19 eV too low on average. The difference between two contacts on one crystal was 0.22 eV off, which is worse than the 0.17 eV of predicting none, though the difference between two semiconductors under one metal did beat that. These compounds, the ordered alloys and interface energies are unchecked. So these values are this method's, and aren't known to be a real contact's.", "properties": {}}, "notes": ["arsenic's chemical potential is against its layers as r²SCAN relaxed them, which lie much further apart than in grey arsenic", "every interface is clean and at 0 K; the search lets the outer 3 to 4 Å of each crystal mix, which for a reactive metal can take up most or all of the contact, as that may be only 11 Å thick", "the search is short and can miss the lowest arrangement, and the barriers have no image lowering or band bending", "the k-mesh is shifted to leave out the zone's centre, so states at a band's very edge aren't sampled; a negative barrier means that the Fermi level lies in the band, and its size is rough", "VASP supplied the band edges' small steps from the k-mesh to the true extrema, and the spin–orbit shift"], "caution": "Some of these results are doubtful; see the notes after them.", "electron_barrier_eV": -0.38, "hole_barrier_eV": 0.63, "hse06_band_gap_eV": 0.25, "interface_energy_J_per_m2": 0.98, "interface_energy_with_no_reservoir_J_per_m2": 1.43, "values_are": "means over the cells", "cells_without_a_result": 0, "barrier_standard_error_eV": 0.08, "barrier_standard_error_is": "from the 0.14 eV by which such a contact's cells usually scatter", "chemical_potentials_against_the_elements_eV": {"In": -0.39, "As": -0.39, "Ni": -0.25, "Zn": -0.25}, "cells": [{"contact_face": "(001)", "contact_strains_percent": [-0.4, -0.4], "area_angstrom2": 93.3, "formula": "As45In40Ni52Zn65", "electron_barrier_eV": -0.44, "hole_barrier_eV": 0.69, "interface_energy_J_per_m2": 0.99, "k_mesh": [4, 4, 1], "largest_force_eV_per_angstrom": 0.056, "relaxation_settled": true, "thickest_mixed_layer_angstrom": 0.0, "contact_atoms": 117, "contact_atoms_over_3.6_angstrom_from_the_semiconductors": 91, "structure_from_the_learned_potential": {"lattice_angstrom": [[4.319, 8.638, 0.0], [-8.638, 4.319, 0.0], [2.087, -3.812, 41.439]], "species": ["Zn", "Zn", "Zn", "Zn", "Zn", "Zn", "Zn", "Zn", "Zn", "Zn", "Zn", "Zn", "Zn", "Ni", "Ni", "Ni", "Ni", "Ni", "Ni", "Ni", "Ni", "Ni", "Ni", "Ni", "Ni", "Ni", "Zn", "Zn", "Zn", "Zn", "Zn", "Zn", "Zn", "Zn", "Zn", "Zn", "Zn", "Zn", "Zn", "As", "As", "As", "As", "As", "In", "In", "In", "In", "In", "As", "As", "As", "As", "As", "In", "In", "In", "In", "In", "As", "As", "As", "As", "As", "In", "In", "In", "In", "In", "As", "As", "As", "As", "As", "In", "In", "In", "In", "In", "As", "As", "As", "As", "As", "In", "In", "In", "In", "In", "As", "As", "As", "As", "As", "In", "In", "In", "In", "In", "As", "As", "As", "As", "As", "In", "In", "In", "In", "In", "As", "As", "As", "As", "As", "In", "In", "In", "In", "In", "As", "As", "As", "As", "As", "Zn", "Zn", "Zn", "Zn", "Zn", "Zn", "Zn", "Zn", "Zn", "Zn", "Zn", "Zn", "Zn", "Ni", "Ni", "Ni", "Ni", "Ni", "Ni", "Ni", "Ni", "Ni", "Ni", "Ni", "Ni", "Ni", "Zn", "Zn", "Zn", "Zn", "Zn", "Zn", "Zn", "Zn", "Zn", "Zn", "Zn", "Zn", "Zn", "Ni", "Ni", "Ni", "Ni", "Ni", "Ni", "Ni", "Ni", "Ni", "Ni", "Ni", "Ni", "Ni", "Zn", "Zn", "Zn", "Zn", "Zn", "Zn", "Zn", "Zn", "Zn", "Zn", "Zn", "Zn", "Zn", "Ni", "Ni", "Ni", "Ni", "Ni", "Ni", "Ni", "Ni", "Ni", "Ni", "Ni", "Ni", "Ni"], "cartesian_positions_angstrom": [[1.719, 9.592, -18.29], [-1.61, 4.62, -18.288], [-1.948, 10.595, -18.294], [-0.625, 8.269, -18.288], [-6.584, 7.911, -18.287], [-3.942, 3.292, -18.289], [-4.265, 9.255, -18.291], [-0.268, 2.272, -18.285], [0.725, 5.941, -18.278], [-7.59, 4.263, -18.273], [-2.951, 6.936, -18.269], [3.049, 7.26, -18.266], [-5.259, 5.607, -18.263], [-0.119, 10.104, -16.741], [0.229, 4.103, -16.716], [-3.754, 11.046, -16.684], [-1.111, 6.462, -16.67], [-4.766, 7.458, -16.665], [-2.103, 2.788, -16.667], [1.2, 7.766, -16.66], [-0.769, 0.469, -16.65], [-3.437, 5.086, -16.642], [2.57, 5.411, -16.634], [-7.08, 6.066, -16.625], [-5.766, 3.781, -16.619], [-2.465, 8.781, -16.618], [3.002, 7.288, -15.13], [-1.571, 4.619, -15.132], [1.714, 9.592, -15.125], [-6.612, 7.911, -15.115], [0.723, 5.953, -15.104], [-2.904, 6.926, -15.104], [-0.28, 2.272, -15.082], [-0.597, 8.309, -15.081], [-1.926, 10.597, -15.068], [-3.918, 3.291, -15.047], [-7.626, 4.233, -15.037], [-5.26, 5.557, -15.015], [-4.273, 9.205, -14.887], [0.062, 10.308, -13.17], [-4.229, 11.028, -13.142], [-4.43, 6.888, -13.094], [-0.03, 5.506, -12.806], [-0.002, 3.001, -12.763], [-2.085, 10.759, -11.528], [-2.299, 6.366, -11.493], [2.26, 6.367, -11.476], [-2.224, 2.192, -11.425], [-6.454, 6.602, -11.352], [-6.462, 4.316, -10.021], [2.166, 8.593, -10.022], [-2.138, 8.586, -10.012], [-2.264, 4.303, -9.85], [-6.41, 8.677, -9.77], [4.318, 8.629, -8.455], [0.016, 8.62, -8.447], [-0.033, 4.327, -8.373], [-4.219, 8.643, -8.337], [-4.398, 4.309, -8.334], [-0.011, 10.759, -6.885], [-4.317, 6.475, -6.854], [-4.3, 10.825, -6.88], [-0.001, 2.137, -6.902], [-0.005, 6.492, -6.882], [2.16, 6.478, -5.344], [-2.16, 2.16, -5.344], [-2.16, 6.478, -5.344], [-2.16, 10.797, -5.344], [-6.478, 6.478, -5.344], [2.16, 8.638, -3.818], [-2.16, 4.319, -3.818], [-2.16, 8.638, -3.818], [-6.478, 4.319, -3.818], [2.16, 4.319, -3.818], [-4.319, 8.638, -2.29], [0.0, 0.0, -2.29], [0.0, 4.319, -2.29], [0.0, 8.638, -2.29], [-4.319, 4.319, -2.29], [-4.319, 10.797, -0.764], [0.0, 2.16, -0.764], [0.0, 6.478, -0.764], [-4.319, 2.16, -0.764], [-4.319, 6.478, -0.764], [-2.16, 6.478, 0.764], [-2.16, 10.797, 0.764], [-6.478, 6.478, 0.764], [2.16, 6.478, 0.764], [-2.16, 2.16, 0.764], [-2.16, 8.638, 2.29], [-6.478, 4.319, 2.29], [2.16, 4.319, 2.29], [2.16, 8.638, 2.29], [-2.16, 4.319, 2.29], [0.0, 4.319, 3.818], [0.0, 8.638, 3.818], [-4.319, 4.319, 3.818], [-4.319, 8.638, 3.818], [4.319, 8.638, 3.818], [0.0, 6.478, 5.344], [-4.319, 2.16, 5.344], [-4.319, 6.478, 5.344], [-4.319, 10.797, 5.344], [0.0, 2.16, 5.344], [-6.479, 6.385, 6.825], [2.167, 6.518, 6.851], [-2.157, 2.252, 6.818], [-2.166, 6.492, 6.889], [-2.167, 10.783, 6.884], [-6.441, 8.578, 8.252], [2.151, 8.754, 8.323], [-2.195, 8.639, 8.475], [-6.53, 4.29, 8.475], [-2.162, 4.325, 8.485], [0.115, 4.307, 9.824], [0.034, 8.711, 9.887], [-4.42, 8.542, 9.936], [-4.358, 4.255, 9.985], [-0.104, 0.142, 9.964], [0.843, 6.492, 11.23], [-5.286, 10.834, 11.273], [0.446, 2.28, 11.553], [-4.049, 6.396, 11.604], [-0.477, 10.749, 11.633], [-5.884, 6.456, 13.354], [-0.899, 3.119, 13.478], [-2.226, 5.489, 13.499], [-3.173, 1.782, 13.512], [-2.467, 11.418, 13.536], [-4.499, 4.109, 13.538], [0.129, 6.779, 13.551], [-8.176, 5.086, 13.566], [-4.825, 10.096, 13.569], [1.45, 4.475, 13.578], [-1.186, 9.102, 13.59], [2.477, 8.068, 13.594], [-3.495, 7.816, 13.6], [-6.318, 4.644, 15.079], [-2.674, 3.627, 15.084], [-0.392, 4.938, 15.092], [-5.366, 8.25, 15.101], [-1.373, 1.297, 15.106], [-1.672, 7.268, 15.118], [-3.01, 9.62, 15.124], [1.001, 2.628, 15.128], [0.649, 8.603, 15.133], [-4.313, 11.929, 15.132], [-4.048, 5.935, 15.151], [1.966, 6.269, 15.181], [-0.676, 10.937, 15.206], [-0.849, 3.117, 16.73], [-3.518, 7.769, 16.734], [-8.16, 5.129, 16.736], [-2.195, 5.449, 16.74], [-4.836, 10.093, 16.746], [0.134, 6.766, 16.75], [-5.843, 6.443, 16.757], [-3.166, 1.802, 16.755], [-4.503, 4.127, 16.76], [1.454, 4.443, 16.755], [2.482, 8.107, 16.754], [-2.51, 11.443, 16.756], [-1.187, 9.098, 16.757], [0.647, 8.6, 18.34], [-0.684, 10.929, 18.354], [-3.015, 9.599, 18.341], [-4.335, 11.93, 18.348], [-1.342, 1.294, 18.348], [-2.673, 3.624, 18.346], [-4.011, 5.948, 18.361], [-6.337, 4.619, 18.353], [0.971, 2.622, 18.36], [-0.364, 4.942, 18.347], [-1.69, 7.269, 18.344], [-5.34, 8.271, 18.346], [1.972, 6.275, 18.344], [0.144, 6.776, 19.948], [-1.185, 9.099, 19.944], [-3.514, 7.776, 19.953], [-4.836, 10.1, 19.954], [2.472, 8.106, 19.951], [-3.174, 1.791, 19.946], [-4.507, 4.117, 19.955], [-2.512, 11.425, 19.956], [-8.159, 5.115, 19.961], [-0.852, 3.121, 19.954], [-2.183, 5.448, 19.954], [-5.837, 6.447, 19.96], [1.474, 4.453, 19.953], [0.64, 8.609, 21.555], [-0.677, 10.915, 21.556], [-3.006, 9.593, 21.56], [-4.337, 11.927, 21.563], [-1.352, 1.298, 21.557], [-2.678, 3.613, 21.547], [-4.008, 5.943, 21.561], [-6.328, 4.614, 21.564], [0.973, 2.628, 21.562], [-0.355, 4.946, 21.557], [-1.684, 7.275, 21.543], [-5.334, 8.271, 21.565], [1.972, 6.28, 21.547]]}, "structure_relaxed_in_r2scan": {"lattice_angstrom": [[4.319, 8.638, 0.0], [-8.638, 4.319, 0.0], [2.086, -3.817, 41.475]], "species": ["Zn", "Zn", "Zn", "Zn", "Zn", "Zn", "Zn", "Zn", "Zn", "Zn", "Zn", "Zn", "Zn", "Ni", "Ni", "Ni", "Ni", "Ni", "Ni", "Ni", "Ni", "Ni", "Ni", "Ni", "Ni", "Ni", "Zn", "Zn", "Zn", "Zn", "Zn", "Zn", "Zn", "Zn", "Zn", "Zn", "Zn", "Zn", "Zn", "As", "As", "As", "As", "As", "In", "In", "In", "In", "In", "As", "As", "As", "As", "As", "In", "In", "In", "In", "In", "As", "As", "As", "As", "As", "In", "In", "In", "In", "In", "As", "As", "As", "As", "As", "In", "In", "In", "In", "In", "As", "As", "As", "As", "As", "In", "In", "In", "In", "In", "As", "As", "As", "As", "As", "In", "In", "In", "In", "In", "As", "As", "As", "As", "As", "In", "In", "In", "In", "In", "As", "As", "As", "As", "As", "In", "In", "In", "In", "In", "As", "As", "As", "As", "As", "Zn", "Zn", "Zn", "Zn", "Zn", "Zn", "Zn", "Zn", "Zn", "Zn", "Zn", "Zn", "Zn", "Ni", "Ni", "Ni", "Ni", "Ni", "Ni", "Ni", "Ni", "Ni", "Ni", "Ni", "Ni", "Ni", "Zn", "Zn", "Zn", "Zn", "Zn", "Zn", "Zn", "Zn", "Zn", "Zn", "Zn", "Zn", "Zn", "Ni", "Ni", "Ni", "Ni", "Ni", "Ni", "Ni", "Ni", "Ni", "Ni", "Ni", "Ni", "Ni", "Zn", "Zn", "Zn", "Zn", "Zn", "Zn", "Zn", "Zn", "Zn", "Zn", "Zn", "Zn", "Zn", "Ni", "Ni", "Ni", "Ni", "Ni", "Ni", "Ni", "Ni", "Ni", "Ni", "Ni", "Ni", "Ni"], "cartesian_positions_angstrom": [[1.719, 9.586, -18.304], [-1.62, 4.627, -18.306], [-1.946, 10.605, -18.318], [-0.623, 8.276, -18.309], [-6.584, 7.918, -18.315], [-3.946, 3.299, -18.305], [-4.263, 9.259, -18.316], [-0.271, 2.277, -18.302], [0.729, 5.954, -18.293], [-7.585, 4.271, -18.288], [-2.95, 6.942, -18.286], [3.043, 7.275, -18.28], [-5.262, 5.611, -18.277], [-0.124, 10.109, -16.754], [0.225, 4.113, -16.744], [-3.76, 11.051, -16.703], [-1.112, 6.474, -16.688], [-4.763, 7.47, -16.682], [-2.117, 2.783, -16.681], [1.192, 7.766, -16.654], [-0.762, 0.479, -16.659], [-3.452, 5.094, -16.651], [2.584, 5.427, -16.65], [-7.075, 6.077, -16.64], [-5.761, 3.787, -16.62], [-2.471, 8.798, -16.623], [3.011, 7.297, -15.142], [-1.589, 4.62, -15.184], [1.709, 9.591, -15.142], [-6.608, 7.931, -15.174], [0.707, 5.938, -15.112], [-2.904, 6.935, -15.126], [-0.273, 2.3, -15.09], [-0.605, 8.321, -15.087], [-1.934, 10.602, -15.093], [-3.921, 3.287, -15.036], [-7.621, 4.237, -15.063], [-5.257, 5.582, -15.012], [-4.274, 9.225, -14.86], [0.066, 10.312, -13.138], [-4.231, 11.073, -13.103], [-4.422, 6.951, -13.065], [-0.016, 5.461, -12.789], [-0.018, 2.947, -12.724], [-2.073, 10.75, -11.527], [-2.297, 6.342, -11.512], [2.262, 6.351, -11.475], [-2.242, 2.187, -11.398], [-6.45, 6.591, -11.355], [-6.464, 4.31, -10.001], [2.16, 8.581, -9.992], [-2.127, 8.569, -10.004], [-2.268, 4.304, -9.823], [-6.405, 8.666, -9.754], [4.318, 8.621, -8.459], [0.013, 8.619, -8.444], [-0.029, 4.322, -8.379], [-4.203, 8.634, -8.351], [-4.408, 4.313, -8.333], [-0.01, 10.76, -6.868], [-4.318, 6.477, -6.837], [-4.301, 10.816, -6.868], [-0.002, 2.132, -6.888], [-0.004, 6.49, -6.867], [2.16, 6.478, -5.344], [-2.16, 2.16, -5.344], [-2.16, 6.478, -5.344], [-2.16, 10.797, -5.344], [-6.478, 6.478, -5.344], [2.16, 8.638, -3.818], [-2.16, 4.319, -3.818], [-2.16, 8.638, -3.818], [-6.478, 4.319, -3.818], [2.16, 4.319, -3.818], [-4.319, 8.638, -2.29], [0.0, 0.0, -2.29], [0.0, 4.319, -2.29], [0.0, 8.638, -2.29], [-4.319, 4.319, -2.29], [-4.319, 10.797, -0.764], [0.0, 2.16, -0.764], [0.0, 6.478, -0.764], [-4.319, 2.16, -0.764], [-4.319, 6.478, -0.764], [-2.16, 6.478, 0.764], [-2.16, 10.797, 0.764], [-6.478, 6.478, 0.764], [2.16, 6.478, 0.764], [-2.16, 2.16, 0.764], [-2.16, 8.638, 2.29], [-6.478, 4.319, 2.29], [2.16, 4.319, 2.29], [2.16, 8.638, 2.29], [-2.16, 4.319, 2.29], [0.0, 4.319, 3.818], [0.0, 8.638, 3.818], [-4.319, 4.319, 3.818], [-4.319, 8.638, 3.818], [4.319, 8.638, 3.818], [0.0, 6.478, 5.344], [-4.319, 2.16, 5.344], [-4.319, 6.478, 5.344], [-4.319, 10.797, 5.344], [0.0, 2.16, 5.344], [-6.482, 6.37, 6.843], [2.166, 6.512, 6.864], [-2.155, 2.254, 6.834], [-2.166, 6.488, 6.902], [-2.164, 10.783, 6.894], [-6.445, 8.574, 8.236], [2.15, 8.747, 8.31], [-2.203, 8.638, 8.448], [-6.537, 4.28, 8.469], [-2.166, 4.327, 8.472], [0.115, 4.304, 9.83], [0.027, 8.723, 9.873], [-4.427, 8.542, 9.938], [-4.361, 4.247, 9.996], [-0.119, 0.138, 9.982], [0.816, 6.507, 11.193], [-5.314, 10.815, 11.246], [0.476, 2.272, 11.527], [-4.034, 6.401, 11.576], [-0.483, 10.74, 11.605], [-5.884, 6.455, 13.324], [-0.877, 3.123, 13.479], [-2.22, 5.479, 13.522], [-3.178, 1.78, 13.501], [-2.461, 11.422, 13.548], [-4.502, 4.114, 13.557], [0.15, 6.77, 13.55], [-8.172, 5.082, 13.585], [-4.841, 10.106, 13.573], [1.462, 4.468, 13.634], [-1.185, 9.106, 13.608], [2.477, 8.085, 13.642], [-3.494, 7.811, 13.605], [-6.304, 4.654, 15.082], [-2.684, 3.618, 15.089], [-0.389, 4.939, 15.096], [-5.36, 8.237, 15.113], [-1.375, 1.316, 15.11], [-1.673, 7.263, 15.12], [-3.009, 9.626, 15.124], [1.014, 2.615, 15.144], [0.641, 8.605, 15.142], [-4.308, 11.925, 15.139], [-4.046, 5.937, 15.16], [1.968, 6.276, 15.208], [-0.675, 10.943, 15.218], [-0.847, 3.122, 16.734], [-3.508, 7.769, 16.74], [-8.162, 5.124, 16.742], [-2.19, 5.444, 16.746], [-4.832, 10.092, 16.752], [0.129, 6.765, 16.761], [-5.838, 6.44, 16.775], [-3.166, 1.799, 16.768], [-4.5, 4.129, 16.78], [1.451, 4.442, 16.771], [2.486, 8.12, 16.764], [-2.511, 11.449, 16.764], [-1.193, 9.094, 16.764], [0.644, 8.597, 18.34], [-0.691, 10.93, 18.364], [-3.013, 9.605, 18.346], [-4.339, 11.927, 18.352], [-1.337, 1.305, 18.354], [-2.668, 3.625, 18.355], [-4.0, 5.952, 18.374], [-6.342, 4.622, 18.359], [0.969, 2.619, 18.368], [-0.368, 4.946, 18.355], [-1.694, 7.264, 18.357], [-5.336, 8.273, 18.34], [1.976, 6.282, 18.349], [0.145, 6.776, 19.962], [-1.184, 9.096, 19.953], [-3.518, 7.782, 19.965], [-4.834, 10.101, 19.965], [2.472, 8.111, 19.963], [-3.176, 1.787, 19.95], [-4.511, 4.12, 19.966], [-2.518, 11.43, 19.973], [-8.164, 5.109, 19.976], [-0.846, 3.124, 19.97], [-2.179, 5.446, 19.974], [-5.837, 6.449, 19.97], [1.475, 4.454, 19.963], [0.64, 8.616, 21.574], [-0.679, 10.914, 21.569], [-3.004, 9.594, 21.579], [-4.344, 11.924, 21.594], [-1.36, 1.304, 21.577], [-2.682, 3.607, 21.56], [-4.008, 5.952, 21.583], [-6.33, 4.622, 21.588], [0.978, 2.626, 21.58], [-0.353, 4.947, 21.582], [-1.69, 7.281, 21.565], [-5.336, 8.271, 21.581], [1.976, 6.284, 21.561]]}}, {"contact_face": "(001)", "contact_strains_percent": [-0.4, -0.4], "area_angstrom2": 93.3, "formula": "As40In35Ni53Zn66", "electron_barrier_eV": -0.34, "hole_barrier_eV": 0.59, "interface_energy_J_per_m2": 0.98, "k_mesh": [4, 4, 1], "largest_force_eV_per_angstrom": 0.026, "relaxation_settled": true, "thickest_mixed_layer_angstrom": 0.0, "contact_atoms": 119, "contact_atoms_over_3.6_angstrom_from_the_semiconductors": 91, "structure_from_the_learned_potential": {"lattice_angstrom": [[4.319, 8.638, 0.0], [-8.638, 4.319, 0.0], [2.552, 0.347, 38.495]], "species": ["Zn", "Zn", "Zn", "Zn", "Zn", "Zn", "Zn", "Zn", "Zn", "Zn", "Zn", "Zn", "Zn", "Ni", "Ni", "Ni", "Ni", "Ni", "Ni", "Ni", "Ni", "Ni", "Ni", "Ni", "Ni", "Ni", "Zn", "Zn", "Zn", "Zn", "Zn", "Zn", "Zn", "Zn", "Zn", "Zn", "Zn", "Zn", "Zn", "As", "As", "As", "As", "As", "In", "In", "In", "In", "In", "As", "As", "As", "As", "As", "In", "In", "In", "In", "In", "As", "As", "As", "As", "As", "In", "In", "In", "In", "In", "As", "As", "As", "As", "As", "In", "In", "In", "In", "In", "As", "As", "As", "As", "As", "In", "In", "In", "In", "In", "As", "As", "As", "As", "As", "In", "In", "In", "In", "In", "As", "As", "As", "As", "As", "In", "In", "In", "In", "In", "As", "As", "As", "As", "As", "Zn", "Ni", "Zn", "Zn", "Zn", "Zn", "Zn", "Zn", "Zn", "Zn", "Zn", "Zn", "Zn", "Zn", "Zn", "Ni", "Ni", "Ni", "Ni", "Ni", "Ni", "Ni", "Ni", "Ni", "Ni", "Ni", "Ni", "Ni", "Zn", "Zn", "Zn", "Zn", "Zn", "Zn", "Zn", "Zn", "Zn", "Zn", "Zn", "Zn", "Zn", "Ni", "Ni", "Ni", "Ni", "Ni", "Ni", "Ni", "Ni", "Ni", "Ni", "Ni", "Ni", "Ni", "Zn", "Zn", "Zn", "Zn", "Zn", "Zn", "Zn", "Zn", "Zn", "Zn", "Zn", "Zn", "Zn", "Ni", "Ni", "Ni", "Ni", "Ni", "Ni", "Ni", "Ni", "Ni", "Ni", "Ni", "Ni", "Ni"], "cartesian_positions_angstrom": [[0.237, 10.298, -15.255], [-4.74, 6.976, -15.253], [-4.412, 4.319, -15.249], [-7.419, 6.635, -15.247], [-5.078, 9.629, -15.24], [0.574, 7.642, -15.242], [-1.414, 2.008, -15.238], [0.894, 4.977, -15.234], [-2.427, 9.964, -15.232], [3.238, 7.979, -15.228], [-2.081, 7.302, -15.228], [-7.1, 3.982, -15.222], [-1.73, 4.653, -15.215], [-5.915, 5.475, -13.675], [2.067, 6.474, -13.668], [-2.919, 3.164, -13.649], [-0.922, 8.79, -13.635], [-6.255, 8.11, -13.63], [1.749, 9.161, -13.628], [-5.583, 2.822, -13.631], [-3.581, 8.473, -13.625], [-3.244, 5.807, -13.613], [0.05, 0.857, -13.57], [-0.233, 3.468, -13.568], [-3.927, 11.104, -13.56], [-0.57, 6.163, -13.558], [0.231, 10.311, -12.133], [-4.744, 6.951, -12.121], [3.23, 7.983, -12.042], [-7.081, 3.925, -12.04], [-5.092, 9.603, -12.033], [0.606, 7.664, -12.028], [-1.753, 4.716, -12.026], [0.917, 4.977, -12.024], [-4.432, 4.316, -12.025], [-2.091, 7.284, -11.987], [-2.41, 9.989, -11.987], [-7.379, 6.609, -11.965], [-1.447, 2.028, -11.951], [-6.488, 5.072, -10.001], [-2.173, 8.642, -9.962], [-2.123, 3.577, -9.95], [2.164, 5.231, -9.808], [2.132, 7.732, -9.797], [-4.309, 4.319, -8.52], [-8.568, 4.302, -8.429], [-0.067, 4.324, -8.404], [-4.286, 8.678, -8.369], [-0.057, 8.601, -8.368], [-0.012, 10.813, -6.924], [-4.311, 6.463, -6.927], [-4.286, 10.822, -6.845], [0.006, 2.148, -6.894], [-0.032, 6.453, -6.843], [2.16, 6.478, -5.344], [-2.16, 2.16, -5.344], [-2.16, 6.478, -5.344], [-2.16, 10.797, -5.344], [-6.478, 6.478, -5.344], [2.16, 8.638, -3.818], [-2.16, 4.319, -3.818], [-2.16, 8.638, -3.818], [-6.478, 4.319, -3.818], [2.16, 4.319, -3.818], [-4.319, 8.638, -2.29], [0.0, 0.0, -2.29], [0.0, 4.319, -2.29], [0.0, 8.638, -2.29], [-4.319, 4.319, -2.29], [-4.319, 10.797, -0.764], [0.0, 2.16, -0.764], [0.0, 6.478, -0.764], [-4.319, 2.16, -0.764], [-4.319, 6.478, -0.764], [-2.16, 6.478, 0.764], [-2.16, 10.797, 0.764], [-6.478, 6.478, 0.764], [2.16, 6.478, 0.764], [-2.16, 2.16, 0.764], [-2.16, 8.638, 2.29], [-6.478, 4.319, 2.29], [2.16, 4.319, 2.29], [2.16, 8.638, 2.29], [-2.16, 4.319, 2.29], [0.0, 4.319, 3.818], [0.0, 8.638, 3.818], [-4.319, 4.319, 3.818], [-4.319, 8.638, 3.818], [4.319, 8.638, 3.818], [0.0, 6.478, 5.344], [-4.319, 2.16, 5.344], [-4.319, 6.478, 5.344], [-4.319, 10.797, 5.344], [0.0, 2.16, 5.344], [-6.476, 6.524, 6.875], [2.156, 6.46, 6.833], [-2.165, 2.137, 6.879], [-2.165, 6.488, 6.86], [-2.147, 10.8, 6.844], [-6.484, 4.328, 8.372], [-2.167, 8.654, 8.391], [-2.174, 4.324, 8.386], [2.095, 8.569, 8.399], [2.129, 4.374, 8.453], [4.272, 8.603, 9.844], [-4.316, 8.775, 9.92], [-4.331, 4.277, 9.921], [-0.053, 4.32, 9.956], [-0.061, 8.529, 9.974], [-3.773, 2.084, 11.351], [-4.094, 6.591, 11.376], [0.013, 2.11, 11.442], [-3.941, 10.92, 11.63], [-0.394, 6.385, 11.718], [-6.288, 5.438, 11.786], [-1.554, 11.534, 12.029], [-1.577, 2.0, 13.462], [-2.222, 7.273, 13.482], [0.821, 5.06, 13.63], [-5.158, 9.684, 13.637], [3.168, 7.948, 13.643], [-2.516, 9.96, 13.645], [-4.884, 7.018, 13.649], [-1.854, 4.684, 13.651], [-4.556, 4.3, 13.654], [0.524, 7.669, 13.658], [0.063, 10.295, 13.679], [1.09, 2.392, 13.69], [-7.193, 4.006, 13.725], [1.663, 9.162, 15.155], [-6.348, 8.2, 15.17], [-3.654, 8.471, 15.186], [-1.064, 8.759, 15.191], [-2.988, 3.176, 15.196], [-0.404, 3.523, 15.216], [-3.351, 5.822, 15.219], [-0.072, 0.847, 15.236], [-6.022, 5.526, 15.246], [1.984, 6.503, 15.267], [-0.728, 6.17, 15.271], [-1.381, 11.455, 15.293], [-4.014, 11.146, 15.326], [0.148, 10.295, 16.815], [-4.85, 7.006, 16.83], [1.116, 2.364, 16.83], [0.466, 7.671, 16.837], [-4.512, 4.333, 16.836], [0.79, 5.0, 16.841], [-1.54, 2.014, 16.847], [-5.175, 9.626, 16.857], [-2.206, 7.316, 16.866], [-7.179, 4.025, 16.863], [-2.52, 9.952, 16.866], [-1.871, 4.666, 16.869], [3.108, 8.007, 16.874], [-3.367, 5.826, 18.455], [-3.691, 8.477, 18.463], [-0.371, 3.505, 18.452], [-0.694, 6.162, 18.456], [-1.022, 8.814, 18.453], [-1.354, 11.469, 18.434], [-6.012, 5.508, 18.438], [-6.35, 8.15, 18.444], [1.956, 6.491, 18.443], [1.619, 9.158, 18.457], [-3.034, 3.165, 18.45], [-4.021, 11.143, 18.447], [-0.036, 0.859, 18.452], [-4.528, 4.33, 20.05], [-4.856, 6.99, 20.057], [-1.533, 2.013, 20.061], [-1.865, 4.665, 20.055], [-2.191, 7.318, 20.06], [-2.523, 9.982, 20.052], [-7.174, 4.001, 20.043], [1.128, 2.342, 20.052], [0.799, 5.0, 20.051], [0.468, 7.653, 20.057], [0.128, 10.316, 20.059], [-5.185, 9.652, 20.051], [3.124, 7.99, 20.052], [-3.365, 5.82, 21.654], [-3.691, 8.484, 21.658], [-0.36, 3.508, 21.655], [-0.689, 6.153, 21.664], [-1.026, 8.814, 21.656], [-1.367, 11.474, 21.663], [-6.02, 5.492, 21.653], [-6.347, 8.157, 21.652], [1.962, 6.492, 21.661], [1.624, 9.148, 21.657], [-3.034, 3.174, 21.666], [-4.018, 11.144, 21.655], [-0.028, 0.845, 21.658]]}, "structure_relaxed_in_r2scan": {"lattice_angstrom": [[4.319, 8.638, 0.0], [-8.638, 4.319, 0.0], [2.545, 0.348, 38.526]], "species": ["Zn", "Zn", "Zn", "Zn", "Zn", "Zn", "Zn", "Zn", "Zn", "Zn", "Zn", "Zn", "Zn", "Ni", "Ni", "Ni", "Ni", "Ni", "Ni", "Ni", "Ni", "Ni", "Ni", "Ni", "Ni", "Ni", "Zn", "Zn", "Zn", "Zn", "Zn", "Zn", "Zn", "Zn", "Zn", "Zn", "Zn", "Zn", "Zn", "As", "As", "As", "As", "As", "In", "In", "In", "In", "In", "As", "As", "As", "As", "As", "In", "In", "In", "In", "In", "As", "As", "As", "As", "As", "In", "In", "In", "In", "In", "As", "As", "As", "As", "As", "In", "In", "In", "In", "In", "As", "As", "As", "As", "As", "In", "In", "In", "In", "In", "As", "As", "As", "As", "As", "In", "In", "In", "In", "In", "As", "As", "As", "As", "As", "In", "In", "In", "In", "In", "As", "As", "As", "As", "As", "Zn", "Ni", "Zn", "Zn", "Zn", "Zn", "Zn", "Zn", "Zn", "Zn", "Zn", "Zn", "Zn", "Zn", "Zn", "Ni", "Ni", "Ni", "Ni", "Ni", "Ni", "Ni", "Ni", "Ni", "Ni", "Ni", "Ni", "Ni", "Zn", "Zn", "Zn", "Zn", "Zn", "Zn", "Zn", "Zn", "Zn", "Zn", "Zn", "Zn", "Zn", "Ni", "Ni", "Ni", "Ni", "Ni", "Ni", "Ni", "Ni", "Ni", "Ni", "Ni", "Ni", "Ni", "Zn", "Zn", "Zn", "Zn", "Zn", "Zn", "Zn", "Zn", "Zn", "Zn", "Zn", "Zn", "Zn", "Ni", "Ni", "Ni", "Ni", "Ni", "Ni", "Ni", "Ni", "Ni", "Ni", "Ni", "Ni", "Ni"], "cartesian_positions_angstrom": [[0.237, 10.299, -15.279], [-4.727, 6.978, -15.279], [-4.406, 4.319, -15.268], [-7.42, 6.632, -15.264], [-5.066, 9.631, -15.256], [0.573, 7.642, -15.259], [-1.402, 2.01, -15.259], [0.892, 4.979, -15.247], [-2.423, 9.968, -15.242], [3.249, 7.981, -15.248], [-2.076, 7.3, -15.239], [-7.098, 3.98, -15.232], [-1.722, 4.66, -15.224], [-5.912, 5.478, -13.693], [2.073, 6.478, -13.689], [-2.91, 3.165, -13.669], [-0.923, 8.791, -13.639], [-6.25, 8.108, -13.658], [1.754, 9.169, -13.651], [-5.584, 2.822, -13.64], [-3.568, 8.481, -13.63], [-3.236, 5.809, -13.622], [0.054, 0.854, -13.573], [-0.234, 3.471, -13.573], [-3.922, 11.11, -13.561], [-0.572, 6.166, -13.556], [0.234, 10.313, -12.156], [-4.737, 6.96, -12.153], [3.225, 7.984, -12.053], [-7.067, 3.939, -12.032], [-5.096, 9.596, -12.058], [0.614, 7.672, -12.058], [-1.751, 4.704, -12.016], [0.928, 4.979, -12.047], [-4.426, 4.319, -12.075], [-2.091, 7.283, -11.973], [-2.403, 9.994, -11.978], [-7.37, 6.616, -11.99], [-1.444, 2.028, -11.972], [-6.513, 5.106, -9.961], [-2.18, 8.646, -9.935], [-2.129, 3.545, -9.921], [2.155, 5.232, -9.796], [2.132, 7.738, -9.784], [-4.322, 4.319, -8.537], [-8.566, 4.307, -8.419], [-0.078, 4.33, -8.404], [-4.294, 8.675, -8.362], [-0.056, 8.607, -8.368], [-0.012, 10.819, -6.905], [-4.314, 6.456, -6.907], [-4.291, 10.821, -6.833], [0.003, 2.156, -6.868], [-0.031, 6.46, -6.834], [2.16, 6.478, -5.344], [-2.16, 2.16, -5.344], [-2.16, 6.478, -5.344], [-2.16, 10.797, -5.344], [-6.478, 6.478, -5.344], [2.16, 8.638, -3.818], [-2.16, 4.319, -3.818], [-2.16, 8.638, -3.818], [-6.478, 4.319, -3.818], [2.16, 4.319, -3.818], [-4.319, 8.638, -2.29], [0.0, 0.0, -2.29], [0.0, 4.319, -2.29], [0.0, 8.638, -2.29], [-4.319, 4.319, -2.29], [-4.319, 10.797, -0.764], [0.0, 2.16, -0.764], [0.0, 6.478, -0.764], [-4.319, 2.16, -0.764], [-4.319, 6.478, -0.764], [-2.16, 6.478, 0.764], [-2.16, 10.797, 0.764], [-6.478, 6.478, 0.764], [2.16, 6.478, 0.764], [-2.16, 2.16, 0.764], [-2.16, 8.638, 2.29], [-6.478, 4.319, 2.29], [2.16, 4.319, 2.29], [2.16, 8.638, 2.29], [-2.16, 4.319, 2.29], [0.0, 4.319, 3.818], [0.0, 8.638, 3.818], [-4.319, 4.319, 3.818], [-4.319, 8.638, 3.818], [4.319, 8.638, 3.818], [0.0, 6.478, 5.344], [-4.319, 2.16, 5.344], [-4.319, 6.478, 5.344], [-4.319, 10.797, 5.344], [0.0, 2.16, 5.344], [-6.477, 6.52, 6.886], [2.158, 6.464, 6.848], [-2.162, 2.14, 6.886], [-2.163, 6.484, 6.871], [-2.149, 10.799, 6.856], [-6.501, 4.329, 8.358], [-2.165, 8.652, 8.381], [-2.182, 4.32, 8.384], [2.09, 8.58, 8.39], [2.132, 4.37, 8.442], [4.261, 8.588, 9.865], [-4.311, 8.779, 9.931], [-4.353, 4.271, 9.925], [-0.049, 4.325, 9.966], [-0.064, 8.532, 9.992], [-3.773, 2.088, 11.333], [-4.061, 6.572, 11.348], [0.031, 2.112, 11.43], [-3.939, 10.903, 11.608], [-0.391, 6.394, 11.696], [-6.261, 5.453, 11.822], [-1.561, 11.532, 12.033], [-1.57, 2.0, 13.442], [-2.206, 7.266, 13.485], [0.811, 5.06, 13.649], [-5.153, 9.688, 13.636], [3.173, 7.947, 13.657], [-2.513, 9.946, 13.648], [-4.859, 7.017, 13.641], [-1.86, 4.682, 13.671], [-4.553, 4.292, 13.664], [0.54, 7.656, 13.662], [0.063, 10.294, 13.678], [1.089, 2.397, 13.701], [-7.193, 4.003, 13.74], [1.67, 9.17, 15.15], [-6.34, 8.2, 15.173], [-3.651, 8.472, 15.186], [-1.058, 8.75, 15.196], [-2.989, 3.169, 15.197], [-0.408, 3.526, 15.219], [-3.344, 5.817, 15.225], [-0.072, 0.844, 15.242], [-6.016, 5.525, 15.243], [1.993, 6.496, 15.274], [-0.727, 6.173, 15.285], [-1.387, 11.45, 15.302], [-4.008, 11.144, 15.333], [0.148, 10.291, 16.811], [-4.847, 7.007, 16.828], [1.118, 2.362, 16.826], [0.473, 7.675, 16.84], [-4.511, 4.33, 16.838], [0.794, 4.995, 16.849], [-1.539, 2.012, 16.85], [-5.172, 9.623, 16.865], [-2.209, 7.318, 16.875], [-7.176, 4.029, 16.876], [-2.517, 9.946, 16.877], [-1.871, 4.664, 16.888], [3.108, 8.005, 16.884], [-3.373, 5.83, 18.459], [-3.691, 8.475, 18.47], [-0.366, 3.498, 18.455], [-0.694, 6.168, 18.458], [-1.016, 8.814, 18.454], [-1.351, 11.466, 18.432], [-6.009, 5.514, 18.435], [-6.347, 8.145, 18.438], [1.956, 6.494, 18.44], [1.619, 9.164, 18.459], [-3.034, 3.159, 18.451], [-4.02, 11.144, 18.452], [-0.038, 0.865, 18.456], [-4.531, 4.329, 20.054], [-4.858, 6.995, 20.073], [-1.534, 2.013, 20.078], [-1.865, 4.663, 20.06], [-2.191, 7.322, 20.073], [-2.523, 9.978, 20.062], [-7.171, 4.003, 20.046], [1.131, 2.342, 20.065], [0.804, 4.999, 20.05], [0.471, 7.653, 20.063], [0.129, 10.317, 20.068], [-5.188, 9.651, 20.058], [3.12, 7.994, 20.062], [-3.366, 5.819, 21.668], [-3.696, 8.49, 21.686], [-0.359, 3.515, 21.673], [-0.685, 6.152, 21.674], [-1.024, 8.822, 21.672], [-1.369, 11.477, 21.675], [-6.018, 5.491, 21.666], [-6.351, 8.164, 21.669], [1.959, 6.494, 21.675], [1.616, 9.146, 21.677], [-3.039, 3.179, 21.683], [-4.019, 11.147, 21.666], [-0.025, 0.845, 21.678]]}}, {"contact_face": "(001)", "contact_strains_percent": [1.6, 1.6], "area_angstrom2": 37.3, "formula": "As16In14Ni20Zn25", "electron_barrier_eV": -0.34, "hole_barrier_eV": 0.59, "interface_energy_J_per_m2": 0.97, "k_mesh": [4, 4, 1], "largest_force_eV_per_angstrom": 0.031, "relaxation_settled": true, "thickest_mixed_layer_angstrom": 0.0, "contact_atoms": 45, "contact_atoms_over_3.6_angstrom_from_the_semiconductors": 33, "structure_from_the_learned_potential": {"lattice_angstrom": [[4.319, 4.319, 0.0], [-4.319, 4.319, 0.0], [-3.385, 0.515, 37.813]], "species": ["Zn", "Zn", "Zn", "Zn", "Zn", "Ni", "Ni", "Ni", "Ni", "Ni", "Zn", "Zn", "Zn", "Zn", "Zn", "As", "As", "In", "In", "As", "As", "In", "In", "As", "As", "In", "In", "As", "As", "In", "In", "As", "As", "In", "In", "As", "As", "In", "In", "As", "As", "In", "In", "As", "As", "Zn", "Zn", "Zn", "Zn", "Zn", "Ni", "Ni", "Ni", "Ni", "Ni", "Zn", "Zn", "Zn", "Zn", "Zn", "Ni", "Ni", "Ni", "Ni", "Ni", "Zn", "Zn", "Zn", "Zn", "Zn", "Ni", "Ni", "Ni", "Ni", "Ni"], "cartesian_positions_angstrom": [[-1.575, 6.236, -15.072], [0.156, 2.807, -15.059], [3.626, 4.492, -15.044], [1.023, 5.372, -15.045], [-2.451, 3.653, -15.022], [-1.551, 1.912, -13.528], [1.897, 3.61, -13.513], [1.037, 1.09, -13.48], [-0.71, 4.568, -13.475], [0.1, 7.051, -13.423], [-2.447, 3.552, -11.989], [0.137, 2.813, -11.991], [3.656, 4.543, -11.977], [1.043, 5.4, -11.917], [-1.62, 6.252, -11.709], [2.064, 4.011, -10.088], [-2.098, 4.564, -9.881], [4.298, 4.322, -8.472], [-0.003, 4.282, -8.333], [-0.013, 2.111, -6.866], [0.017, 6.496, -6.898], [-2.16, 2.16, -5.344], [2.16, 2.16, -5.344], [-2.16, 4.319, -3.818], [2.16, 4.319, -3.818], [4.319, 4.319, -2.29], [0.0, 4.319, -2.29], [0.0, 2.16, -0.764], [0.0, 6.478, -0.764], [-2.16, 2.16, 0.764], [2.16, 2.16, 0.764], [-2.16, 4.319, 2.29], [2.16, 4.319, 2.29], [4.319, 4.319, 3.818], [0.0, 4.319, 3.818], [0.0, 2.16, 5.344], [0.0, 6.478, 5.344], [2.165, 6.5, 6.845], [-2.166, 6.464, 6.876], [2.115, 4.344, 8.368], [-2.138, 4.299, 8.43], [4.274, 4.328, 9.846], [0.017, 4.345, 9.985], [0.274, 2.101, 11.393], [-0.287, 6.583, 11.608], [-2.361, 5.943, 13.228], [-3.21, 3.278, 13.438], [2.846, 4.186, 13.499], [0.254, 4.99, 13.496], [-0.736, 2.454, 13.504], [-1.556, 4.223, 14.94], [0.277, 0.715, 14.99], [1.121, 3.288, 14.995], [-0.682, 6.747, 15.03], [1.945, 5.873, 15.043], [-0.636, 2.455, 16.54], [0.203, 5.016, 16.561], [-3.236, 3.299, 16.562], [2.836, 4.167, 16.577], [-2.373, 5.897, 16.59], [-1.507, 4.161, 18.116], [1.951, 5.891, 18.105], [1.087, 3.306, 18.118], [0.222, 0.714, 18.124], [-0.634, 6.756, 18.132], [0.226, 5.028, 19.665], [-0.642, 2.438, 19.664], [2.814, 4.165, 19.667], [-2.366, 5.896, 19.665], [-3.23, 3.299, 19.665], [-1.502, 4.169, 21.198], [1.948, 5.891, 21.211], [1.093, 3.297, 21.214], [0.222, 0.707, 21.206], [-0.635, 6.755, 21.226]]}, "structure_relaxed_in_r2scan": {"lattice_angstrom": [[4.319, 4.319, 0.0], [-4.319, 4.319, 0.0], [-3.393, 0.516, 37.867]], "species": ["Zn", "Zn", "Zn", "Zn", "Zn", "Ni", "Ni", "Ni", "Ni", "Ni", "Zn", "Zn", "Zn", "Zn", "Zn", "As", "As", "In", "In", "As", "As", "In", "In", "As", "As", "In", "In", "As", "As", "In", "In", "As", "As", "In", "In", "As", "As", "In", "In", "As", "As", "In", "In", "As", "As", "Zn", "Zn", "Zn", "Zn", "Zn", "Ni", "Ni", "Ni", "Ni", "Ni", "Zn", "Zn", "Zn", "Zn", "Zn", "Ni", "Ni", "Ni", "Ni", "Ni", "Zn", "Zn", "Zn", "Zn", "Zn", "Ni", "Ni", "Ni", "Ni", "Ni"], "cartesian_positions_angstrom": [[-1.579, 6.235, -15.076], [0.151, 2.813, -15.061], [3.63, 4.487, -15.046], [1.022, 5.372, -15.048], [-2.459, 3.647, -15.014], [-1.561, 1.906, -13.535], [1.902, 3.618, -13.513], [1.043, 1.093, -13.476], [-0.716, 4.578, -13.461], [0.077, 7.032, -13.4], [-2.446, 3.549, -11.983], [0.133, 2.814, -12.023], [3.648, 4.552, -11.981], [1.045, 5.384, -11.902], [-1.645, 6.268, -11.659], [2.076, 4.021, -10.057], [-2.109, 4.544, -9.863], [4.29, 4.333, -8.459], [0.005, 4.285, -8.337], [-0.014, 2.123, -6.848], [0.013, 6.497, -6.885], [-2.16, 2.16, -5.344], [2.16, 2.16, -5.344], [-2.16, 4.319, -3.818], [2.16, 4.319, -3.818], [4.319, 4.319, -2.29], [0.0, 4.319, -2.29], [0.0, 2.16, -0.764], [0.0, 6.478, -0.764], [-2.16, 2.16, 0.764], [2.16, 2.16, 0.764], [-2.16, 4.319, 2.29], [2.16, 4.319, 2.29], [4.319, 4.319, 3.818], [0.0, 4.319, 3.818], [0.0, 2.16, 5.344], [0.0, 6.478, 5.344], [2.168, 6.497, 6.85], [-2.165, 6.456, 6.88], [2.134, 4.338, 8.346], [-2.128, 4.296, 8.418], [4.287, 4.312, 9.847], [0.043, 4.349, 9.974], [0.255, 2.103, 11.365], [-0.273, 6.561, 11.571], [-2.344, 5.951, 13.173], [-3.225, 3.279, 13.422], [2.839, 4.177, 13.518], [0.26, 4.999, 13.494], [-0.742, 2.451, 13.477], [-1.566, 4.235, 14.914], [0.27, 0.718, 14.969], [1.118, 3.274, 14.974], [-0.678, 6.742, 15.029], [1.945, 5.877, 15.035], [-0.641, 2.462, 16.519], [0.202, 5.012, 16.546], [-3.239, 3.297, 16.551], [2.835, 4.166, 16.567], [-2.382, 5.894, 16.575], [-1.512, 4.167, 18.094], [1.955, 5.882, 18.09], [1.082, 3.31, 18.101], [0.215, 0.711, 18.111], [-0.647, 6.755, 18.124], [0.224, 5.027, 19.682], [-0.651, 2.44, 19.672], [2.808, 4.162, 19.699], [-2.371, 5.895, 19.686], [-3.238, 3.298, 19.673], [-1.51, 4.165, 21.24], [1.937, 5.895, 21.267], [1.082, 3.291, 21.267], [0.215, 0.714, 21.255], [-0.637, 6.754, 21.279]]}}], "notes_on_the_results": {"notes": ["in cells 1, 2 and 3 the two interfaces together are rich in the semiconductor's anions, as the search could choose among a face's endings and add atoms; a real contact with fewer to draw on could have another barrier", "at electron barriers under 0.11 eV the Fermi level is inside r²SCAN's own conduction band, whose electrons may hold the barrier up", "the search could add or remove atoms at the chemical potentials given, as if from a reservoir, and the interface energy includes what that gained; had the two crystals been their only source, with pure elements left over, the same cells would give 1.43 J/m², or less if those elements reacted in turn"]}, "run_times": ["structure search with the learned potential PET-MAD, 3 runs (75 to 202 atoms): 294 to 1,396 s each on 16 vCPUs (AMD EPYC, Intel Xeon).", "r²SCAN relaxation in our DFT code, 2 runs (194 to 202 atoms): 169 to 363 s each on 60 vCPUs (AMD EPYC).", "r²SCAN single point in our DFT code (202 atoms): 1,622 s on 60 vCPUs (AMD EPYC).", "r²SCAN single point in our DFT code (194 atoms): 362 s on 60 vCPUs (AMD EPYC).", "r²SCAN relaxation in our DFT code (75 atoms): 85 s on 16 vCPUs (AMD EPYC).", "r²SCAN single point in our DFT code (75 atoms): 94 s on 16 vCPUs (AMD EPYC)."]}